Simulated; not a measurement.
{"property": "capture of carriers at a defect's level", "host": "monoclinic HfO₂", "formula": "HfO2", "space_group": "P2_1/c", "defect": "Ti on a site of Hf next to an interstitial Li", "symbol": "Ti_Hf–Li_i", "level": "(0/-1)", "series": ["Capture at the levels of Ti_Hf–Li_i in monoclinic HfO₂", "Capture at the (0/-1) level of Ti_Hf in monoclinic HfO₂, alone and with a neighbouring defect", "Capture at the (0/-1) level of Li_i in monoclinic HfO₂, alone and with a neighbouring defect"], "method": "Every value is calculated by DFT, and not measured, in our plane-wave PAW DFT code. Each is under its method's name: the screened hybrid HSE06; DD-r²SCAN, which is r²SCAN with a share of 1/ε∞ = 0.22 of unscreened exact exchange; the middle-range hybrid HISS; or plain r²SCAN, whose gap is too narrow. The cell has 144 sites, on r²SCAN's lattice, with one mean-value k-point and smooth cutoffs centred on 510 eV (HSE06 and HISS) and 540 eV (DD-r²SCAN and r²SCAN). Each charge's start came from a search of many sites, shapes and spins in r²SCAN and HSE06, on an earlier build. HSE06 relaxed those starts. To find two states that a downhill path joins, one charge's structure is then given the other charge and relaxed. Each method relaxed both states at those spins, and followed each along the line through the minima, with closed shells kept unpolarised. Lower electronic states were searched for at both minima's structures, and not at the other points. The points take a looser SCF tolerance than the default, which moved a test's energy by under 0.2 meV. Where the carrier leaves its orbital on the defect, the difference of the two curves is extended as a straight line. Levels have Kumagai and Oba's correction (Phys. Rev. B 89, 195205), and count from that method's own band edges. The ions beyond the cell are added, as a second vibration that a point charge displaces, to the relaxation energies, Huang–Rhys factors, light, barriers and cross-sections. Cross-sections follow Alkauskas, Yan and Van de Walle (Phys. Rev. B 90, 075202), on each method's anharmonic curves. All take HSE06's electron–phonon coupling with the bands within 26 meV of the edge, uncorrected for the cell's charge, and a point charge's Sommerfeld factor at HSE06's harmonic mean mass. That analysis is by our own code. There is no spin–orbit coupling, dispersion term, vibrational entropy or narrowing of the gap by vibrations.", "lab_check": {"result": "This kind missed most of the marks that were set before it was compared with measurements. Only its levels passed. The figures are HSE06's, mostly for Si, Ge and GaN, and no gate oxide or silicon nitride was checked.", "levels": "Passed in HSE06 and DD-r²SCAN, and missed in the other two. 55 of 57 were found, and missed by 0.13 eV on average (10% of the gap), and by up to 0.67. DD-r²SCAN's missed by 0.13, HISS's by 0.18 and r²SCAN's by 0.28. Differences within a host missed by 0.14 eV, which is 90% of their mean size, though those over 0.2 eV had the right sign in 93% of pairs. The only three in oxides (Ga₂O₃ and ZnO) were all about 0.4 eV too shallow (34 to 71% of their depth). HSE06's gaps of GaN and AlN are 8% too narrow, and the other hybrids' 5 to 16% too wide. Oxides' gaps may be further off.", "relaxation_energies": "Missed. 20 were too large by 0.17 eV on average (53% of the measured mean), as an offset and not a factor, and the other hybrids' were larger still. In GaN about 0.07 eV of that comes from how the measured ones are defined. Changes within a host were good to 28%, and those over 0.1 eV had the right sign in 96% of pairs. Ten phonon energies were 37% too low, largely as they leave out the ions beyond the cell.", "light": "Missed. All 16 energies were too low, by 0.45 eV on average (17%; DD-r²SCAN's missed by 12% and HISS's by 11%) and by up to 1.3 in ZnO, though changes over 0.2 eV within a host all had the right sign. Ten widths in GaN were within 11% on average, but their order was unreliable.", "cross_sections": "Missed badly. 30 of 44 got a value. The 16 that release under three times their relaxation energy were off by a median factor of 10, and by up to 10⁵. The other 14 were off by a median factor of about 6,000, and by up to 10¹⁰ or more, nearly all too low, as were all 7 at attractive centres.", "barriers": "Missed. The cross-sections' own had a value for only 11, which missed by 0.02 eV on average, or as much as their size. Of the 16 classical barriers on the curves, 8 were under 0.1 eV, and the rest were 0.12 to 2.3 eV. So a high barrier or a small cross-section here doesn't show that the real capture is slow."}, "known_error": "A random sample, of 69 levels of 25 defects, was repeated in HSE06 in a cell about twice as large, at one k-point. In gaps over 2 eV the levels moved by 0.3% of the gap on average, the relaxation energies by 1.5% of their mean and the barriers by 5% of theirs. In narrower gaps those were 1.3%, 7% and 27%, the last mostly in a few cases. Cross-sections typically moved under twofold, but at worst by over 10⁵ (in Ge). By the later, fuller set of those repeats, about one in nine distances between the minima, and one in seven Huang–Rhys factors, moved by 10% or more. Searching 26 crossings in all coordinates changed their barriers by about 20% of their mean, and lowered 5 by over 0.1 eV. In a small cell, VASP's HSE06 repeated 172 sums of the two relaxation energies to 0.3% of their mean in the wider gaps, and to 0.5% in the narrower. In one more it ended in another electronic state, and was 55% higher. A barrier that rests on an extended curve is rough. Searching 61 defects again, with three times the random moves, found a lower state at 7 of their 183 stable charges (4%).", "definitions": "Q is the mass-weighted distance along the straight line from the higher charge's minimum (x = 0) to the lower's (x = 1). A charge's relaxation energy is its energy at the other's structure above its own minimum. Its phonon energy is from the cell's curvature along Q about that minimum, and its Huang–Rhys factor counts the phonons in its relaxation. A barrier on the curves is the least classical energy at which the two states meet, with the carrier at its band's edge. Tunnelling or a crossing off the line can make a real activation energy far lower, and a repulsive centre's field adds to it. Marcus's is (released − λ)²/4λ, for the mean relaxation energy λ, where the two are within twofold. A capture is inverted if it releases more than the final charge's relaxation energy. Light's energies are vertical ones, between the level and that band's edge. They're given where they lie in the gap and both charges keep the carrier on the defect, and don't show that it glows. A width is at half height, for a Gaussian. It takes one vibration along the line for all those in the cell, and so is narrower than they would give wherever soft and stiff ones both take part. A cross-section is for direct capture by many phonons alone, into one final structure, and is the coefficient over √(3kT/m), with the density-of-states mass. It leaves out capture through excited or hydrogen-like states, other vibrations, Auger capture and light, so a real one can be far larger. The carrier is taken to be in its band, though many oxides trap holes by themselves. A host's atom between the sites, with an empty site beside it, has sometimes just swung aside by about 1 Å, with its bonds whole. A small v is a vacancy.", "notes_with_values_in_HSE06_unless_they_name_another_method": ["In this host HSE06 traps a hole with no defect, about 0.11 eV from its band's edge. So a defect binds one only by as much as its level is deeper than that."], "band_gap_eV": {"HSE06": 5.72, "DD-r²SCAN": 6.58, "HISS": 6.58, "r²SCAN": 4.59}, "level_above_valence_band_eV": {"HSE06": 4.9, "DD-r²SCAN": 5.26, "HISS": 5.45, "r²SCAN": 4.05}, "distance_between_the_minima_u½Å": {"HSE06": 1.58, "DD-r²SCAN": 1.61, "HISS": 1.6, "r²SCAN": 1.49}, "longest_move_of_an_atom_Å": {"HSE06": 0.18, "DD-r²SCAN": 0.18, "HISS": 0.18, "r²SCAN": 0.17}, "part_of_each_relaxation_energy_from_ions_beyond_the_cell_eV": 0.28, "states": [{"charge": 0, "net_spin_μB": 1, "structure_in_HSE06": "One Li lies between the sites, with 5 O at 1.86 to 2.10 Å, 1 Ti at 2.31 Å and 1 Hf at 2.66 Å. One Ti lies on a 7-fold site of Hf, with 7 O at 2.02 to 2.40 Å and 1 Li at 2.31 Å. Those two atoms are 2.31 Å apart.", "relaxation_energy_eV": {"HSE06": 0.93, "DD-r²SCAN": 0.98, "HISS": 1.05, "r²SCAN": 0.77}, "phonon_energy_meV": {"HSE06": 48, "DD-r²SCAN": 50, "HISS": 52, "r²SCAN": 45}, "Huang_Rhys_factor": {"HSE06": 17.0, "DD-r²SCAN": 17.0, "HISS": 18.0, "r²SCAN": 14.0}}, {"charge": -1, "net_spin_μB": 2, "structure_in_HSE06": "One Li lies between the sites, with 5 O at 1.88 to 2.13 Å, 1 Ti at 2.31 Å and 1 Hf at 2.67 Å. One Ti lies on a 7-fold site of Hf, with 7 O at 2.09 to 2.38 Å and 1 Li at 2.31 Å. Those two atoms are 2.31 Å apart.", "relaxation_is_a_rough_one_from_an_extended_curve_in": "r²SCAN", "relaxation_energy_eV": {"HSE06": 0.87, "DD-r²SCAN": 0.95, "HISS": 1.03, "r²SCAN": 0.68}, "phonon_energy_meV": {"HSE06": 45, "DD-r²SCAN": 46, "HISS": 49, "r²SCAN": 40}, "Huang_Rhys_factor": {"HSE06": 17.0, "DD-r²SCAN": 18.0, "HISS": 19.0, "r²SCAN": 13.0}}], "electron_capture": {"reaction": "Ti_Hf–Li_i(0) + e⁻ → Ti_Hf–Li_i(-1)", "centre": "neutral", "energy_released_eV": {"HSE06": 0.82, "DD-r²SCAN": 1.32, "HISS": 1.12, "r²SCAN": 0.54}, "barrier_rests_on_an_extended_curve_in": "DD-r²SCAN, HISS and r²SCAN", "barrier_on_the_curves_eV": {"HSE06": 0.0, "DD-r²SCAN": 0.04, "HISS": 0.0, "r²SCAN": 0.01}, "Marcus's_barrier_eV": {"HSE06": 0.0, "DD-r²SCAN": 0.03, "HISS": 0.0, "r²SCAN": 0.01}, "emitted_light_eV": {"DD-r²SCAN": 0.37, "HISS": 0.09}, "absorbed_light_that_frees_the_carrier_eV": {"HSE06": 1.75, "DD-r²SCAN": 2.3, "HISS": 2.17, "r²SCAN": 1.31}, "doubts_on_the_cross_section": "A value over 2.7e-14 cm² passes what s-wave scattering allows at 300 K, so it only shows that the capture is very fast.", "direct_multiphonon_cross_section_at_300_K_cm²": {"HSE06": 3.6e-14, "DD-r²SCAN": 1.7e-14, "HISS": 3.4e-14, "r²SCAN": 2.8e-14}, "its_range_among_the_hybrids_in_decades": 0.3, "in_HSE06": {"coupling_eV_per_u½Å": 0.073, "coupling_taken_at": "Ti_Hf–Li_i(-1)", "Sommerfeld_factor_at_300_K": 1.0, "coefficient_at_300_K_cm³_per_s": 3.4e-07, "cross_section_cm²": {"150 K": 5.6e-14, "450 K": 2.7e-14}, "its_activation_energy_near_300_K_eV": -0.02}}, "hole_capture": {"reaction": "Ti_Hf–Li_i(-1) + h⁺ → Ti_Hf–Li_i(0)", "centre": "attractive", "energy_released_eV": {"HSE06": 4.9, "DD-r²SCAN": 5.26, "HISS": 5.45, "r²SCAN": 4.05}, "barrier_on_the_curves_eV": {"HSE06": "over 2.5", "DD-r²SCAN": "over 2.5", "HISS": "over 2.5", "r²SCAN": "over 2.5"}, "Marcus's_barrier_eV": {"HSE06": "over 2.5", "DD-r²SCAN": "over 2.5", "HISS": "over 2.5", "r²SCAN": "over 2.5"}, "emitted_light_eV": {"HSE06": 3.97, "DD-r²SCAN": 4.28, "HISS": 4.4, "r²SCAN": 3.28}, "its_width_at_0_K_eV": {"HSE06": 0.54, "DD-r²SCAN": 0.55, "HISS": 0.58, "r²SCAN": 0.5}, "absorbed_light_that_frees_the_carrier_eV": {"DD-r²SCAN": 6.21, "HISS": 6.48}, "doubts_on_the_cross_section": "In HSE06 the capture releases over three times its relaxation energy, where one vibration gives far too little, and other routes usually take over. An attractive centre often captures much faster through its hydrogen-like states.", "direct_multiphonon_cross_section_at_300_K_cm²": {"HSE06": "under 1e-24", "DD-r²SCAN": "under 1e-24", "HISS": "under 1e-24", "r²SCAN": "under 1e-24"}, "in_HSE06": {"coupling_eV_per_u½Å": 0.0047, "coupling_taken_at": "Ti_Hf–Li_i(0)", "Sommerfeld_factor_at_300_K": 15.0}}, "agreement_between_methods": {"the_level_lies": {"in the gap's upper half": "HSE06, DD-r²SCAN, HISS and r²SCAN"}, "the_lower_barrier_on_the_curves_is": {"the electron's": "HSE06, DD-r²SCAN, HISS and r²SCAN"}, "the_electron's_capture_is": {"not inverted": "HSE06 and r²SCAN", "inverted": "DD-r²SCAN and HISS"}, "the_hole's_capture_is": {"inverted": "HSE06, DD-r²SCAN, HISS and r²SCAN"}, "range_of_λ_among_the_hybrids_as_percent_of_its_mean": 14}, "atoms_in_HSE06": {"orbital_that_takes_the_carrier": "By Löwdin's projections at x = 0.5 and one k-point, which can make like atoms differ, it has 80% on Ti1 (mostly d), and 1% on the half of the atoms that is furthest from the defect.", "bonds_and_near_distances_that_change_most_Å_from_0_to_-1": ["O4–Ti1 2.051 → 2.195", "O5–Ti1 2.053 → 2.161", "O5–Hf2 2.222 → 2.141", "O7–Ti1 2.116 → 2.190", "O8–Ti1 2.110 → 2.183", "O4–Li1 2.048 → 1.978"], "columns": "atom | place at x = 0, in Å from the defect's middle | move to x = 1, in Å | moments at x = 0 and 1, in μB | Bader charges likewise", "nearest_atoms": ["Li1 | -0.64 0.22 0.94 | -0.05 -0.01 -0.08 | 0.01 0.03 | 0.87 0.87", "Ti1 | 0.64 -0.22 -0.94 | 0.08 -0.04 0.02 | 0.86 1.55 | 2.07 1.63", "O1 | -1.58 1.68 1.60 | -0.01 0.01 0.01 | 0.00 0.00 | -1.41 -1.41", "O2 | -1.04 -0.79 2.54 | 0.00 0.01 0.00 | 0.00 0.00 | -1.41 -1.41", "O3 | -0.18 -0.89 -2.65 | 0.03 0.00 -0.05 | 0.02 0.02 | -1.34 -1.36", "O4 | -1.11 0.83 -0.96 | -0.07 0.01 0.01 | 0.00 0.02 | -1.38 -1.39", "O5 | 2.15 -1.35 -1.74 | 0.14 -0.06 -0.09 | 0.01 0.04 | -1.40 -1.42", "O6 | 1.15 1.22 0.69 | 0.01 0.04 0.04 | 0.01 0.03 | -1.44 -1.44", "O7 | -0.60 -1.66 0.01 | -0.04 -0.03 0.04 | 0.02 0.03 | -1.39 -1.39", "O8 | 1.65 1.33 -1.94 | 0.05 0.05 -0.03 | 0.01 0.03 | -1.40 -1.41", "O9 | 1.74 -1.29 0.92 | 0.02 -0.02 0.03 | 0.00 0.02 | -1.40 -1.41", "Hf1 | -2.88 0.22 2.38 | 0.00 0.01 0.00 | 0.00 0.00 | 2.75 2.75", "Hf2 | 3.21 0.21 -2.91 | -0.01 -0.01 0.01 | 0.00 0.03 | 2.77 2.76"]}, "curves_in_HSE06": {"columns": "x | Q in u½Å | the cell's energy in eV above its own minimum, of Ti_Hf–Li_i(0) | of Ti_Hf–Li_i(-1). Brackets mark a point that the curve leaves out, as one charge's electrons are changing their state there or before it, and a dash one that wasn't obtained.", "points": ["-1.82 | -2.89 | 2.612 | –", "-1.36 | -2.15 | 1.412 | –", "-0.91 | -1.44 | 0.611 | –", "-0.46 | -0.72 | 0.149 | (1.066)", "0.00 | 0.00 | 0.000 | 0.590", "0.25 | 0.40 | 0.043 | 0.337", "0.50 | 0.79 | 0.167 | 0.151", "0.75 | 1.19 | 0.369 | 0.038", "1.00 | 1.58 | 0.647 | 0.000", "1.48 | 2.35 | 1.384 | 0.139", "2.00 | 3.17 | 2.466 | 0.596", "2.54 | 4.03 | 3.882 | 1.394", "3.12 | 4.94 | 5.698 | 2.593"]}, "host_crystal": {"primitive_cell_Å": ["5.1136 0.0000 -0.0068", "0.0000 5.1816 0.0000", "-0.8647 0.0000 5.2237"], "supercell_matrix": [[-1, 2, -1], [1, 2, 1], [2, -1, -1]], "nearest_image_Å": 12.4, "means_over_directions_in_r²SCAN": {"optical_permittivity": 4.55, "static_permittivity": 17.6, "mean_longitudinal_optical_phonon_meV": 83}, "masses_of_one_band_and_valley_in_HSE06": {"electron": {"density_of_states": 1.6, "harmonic_mean": 1.3}, "hole": {"density_of_states": 3.1, "harmonic_mean": 2.7}}}, "run_times": ["HSE06 relaxation and search for lower electronic states in our DFT code, 3 runs (145 atoms): 44 to 60 s each on one H100.", "HSE06 in our DFT code: both charges' relaxations, the points of both curves, and the searches for lower electronic states (145 atoms): 321 s on one H100.", "HSE06 relaxation of the perfect supercell, and band edges in the primitive cell, in our DFT code (144 atoms): 19 s on one H200.", "HSE06 electron–phonon couplings with the band edges in our DFT code (145 atoms): 271 s on one H100.", "DD-r²SCAN in our DFT code: both charges' relaxations, the points of both curves, and the searches for lower electronic states (145 atoms): 465 s on one H100.", "DD-r²SCAN relaxation of the perfect supercell, and band edges in the primitive cell, in our DFT code (144 atoms): 17 s on one H200.", "HISS in our DFT code: both charges' relaxations, the points of both curves, and the searches for lower electronic states (145 atoms): 412 s on one H100.", "HISS relaxation of the perfect supercell, and band edges in the primitive cell, in our DFT code (144 atoms): 49 s on one H200.", "r²SCAN in our DFT code: both charges' relaxations, the points of both curves, and the searches for lower electronic states (145 atoms): 2,015 s on 32 vCPUs (AMD EPYC 9755).", "r²SCAN relaxation of the perfect supercell, and band edges in the primitive cell, in our DFT code (144 atoms): 20 s on 32 vCPUs (AMD EPYC)."]}